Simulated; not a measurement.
{"formula": "Fe2O(PO4)", "space_group": "C2/c", "property": "relaxed structure and formation energy", "method": {"name": "r²SCAN+U (U = 2.5 eV on Fe)", "program": "dft", "known_error": "On oxides and halides with a U in our tests, it missed measured formation enthalpies by 0.03 eV per atom and volumes by 1% on average. Its competing phases and elements may have used one too. Put on one zero, their energies agreed within 0.13 meV per atom in nine of ten, but about one magnetic run in fifty ended in another state."}, "notes": ["A learned potential took the relaxation's first steps, and DFT finished it. No distortion of lower symmetry was looked for, except any that an order of spins or orbitals brings, so the crystal may be unstable against one.", "The hull is built from a list of measured and predicted phases of these elements, in the same method. Most of those were relaxed by a learned potential and then loosely by DFT, which in a few left the potential's cell as it was.", "The energies of the metals with a U, and of O₂, F₂ and Cl₂, each have a shift that is fitted to measured formation enthalpies.", "A label such as Fe1 counts that element's sites, in the structure's order.", "The formation energy is relative to Fe's fitted energy, black P (measured enthalpies usually start from red P or else from white P, which lies higher) and O₂'s fitted energy.", "In our tests on oxides, the gap in r²SCAN with a U missed measured ones by 0.5 eV on average, and was about as often too wide as too narrow.", "r²SCAN+U can choose the wrong magnetic order, or give one to a crystal that really has none."], "caution": "Some of these results are doubtful; see the notes after them.", "values": {"formation_energy_eV_per_atom": -2.076, "energy_above_hull_meV_per_atom": 2, "band_gap_eV": 0.45, "gap_is_direct": false, "least_direct_gap_eV": 0.6, "density_g_per_cm3": 4.11, "volume_Å3_per_atom": 11.24, "magnetic_order": "antiferromagnetic", "kind_of_order_is_decided_in_this_method": true, "net_moment_μB_per_formula_unit": 0.0, "dimensions_of_bonding": 3, "is_polar": false, "nearest_neighbours_Å": {"P–O": 1.53, "Fe–O": 2.01}, "neighbours": {"Fe1": "6 O (2 at 2.01 and 4 at 2.06 Å) [FeO₆ octahedron, angles 82 to 98°]", "Fe2": "6 O (2 at 2.09, 2 at 2.10 and 2 at 2.11 Å) [FeO₆ octahedron, angles 79 to 101°]", "P": "4 O at 1.53 Å", "O1": "4 Fe (2 at 2.01 and 2 at 2.11 Å)", "O2": "1 P at 1.53 Å and 2 Fe at 2.06 and 2.10 Å", "O3": "1 P at 1.53 Å and 2 Fe at 2.06 and 2.09 Å"}, "shortest_distances_of_other_pairs_Å": {"Fe–Fe": 2.69}, "lowest_mixture_of_other_formulas": [{"formula": "Fe3(PO4)2", "space_group": "P2_1/c", "share_of_atoms": 0.406, "formation_energy_eV_per_atom": -2.156, "structure_is_from": "the Materials Project"}, {"formula": "Fe7(PO4)6", "space_group": "P-1", "share_of_atoms": 0.385, "formation_energy_eV_per_atom": -2.199, "structure_is_from": "the Materials Project"}, {"formula": "Fe2O3", "space_group": "R-3c", "share_of_atoms": 0.208, "formation_energy_eV_per_atom": -1.703, "structure_is_from": "the Materials Project"}], "energy_above_that_mixture_meV_per_atom": 2}, "measured": ["Measured at an unlisted temperature: a = 7.561 Å, b = 7.561 Å, c = 7.251 Å and β = 121.03° (Elkaïm et al., Acta Crystallographica B, 1996; COD 1008736). The relaxed volume is 1.3% larger. In the measured cell, the relaxed fractional coordinates put every atom within 0.04 Å of its measured place.", "Measured on Fe2(PO4)O (α, Pnma): density 4.039 g/cm³ (single crystal).", "Measured on Fe2PO5 (Pnma): density 4.18 g/cm³ (single crystal, direct density measurement).", "Measured: volume 11.10 Å³/atom (diffraction)."], "structure": {"cell": {"a": 7.598, "b": 7.594, "c": 7.279, "beta": 121.05}, "sites": [["Fe", "4a", 0, 0, 0], ["Fe", "4c", 0.25, 0.25, 0], ["P", "4e", 0, 0.3753, 0.25], ["O", "4e", 0, 0.8872, 0.25], ["O", "8f", 0.0379, 0.2571, 0.1031], ["O", "8f", 0.1878, 0.4951, 0.3738]], "relaxed_in": "r²SCAN+U (U = 2.5 eV on Fe)", "before_relaxation": {"source": "a measured one from the Crystallography Open Database", "space_group": "C2/c", "cell": {"a": 7.561, "b": 7.561, "c": 7.251, "beta": 121.03}, "sites": [["Fe", "4a", 0, 0, 0], ["Fe", "4c", 0.25, 0.25, 0], ["P", "4e", 0, 0.3744, 0.25], ["O", "4e", 0, 0.8825, 0.25], ["O", "8f", 0.043, 0.26, 0.106], ["O", "8f", 0.189, 0.494, 0.379]]}}, "notes_on_the_results": {"notes": ["Through its 6 O, each Fe shares faces with 2 Fe, and corners with 4 Fe (Fe–O–Fe 121 to 130°) and 4 P. Through its 4 O, P shares corners with 8 Fe.", "Another structure of this formula, one from the Materials Project in space group Pnma, lies 1 meV per atom below the crystal, which counts as a tie, and has nearly the same volume.", "Occupations of the d shells' natural orbitals, out of 1 for each spin, with U = 2.5 eV on Fe: Fe1, majority 1.00 × 3, 0.99 × 2 and minority 0.29, 0.24, 0.16, 0.09, 0.06; Fe2, majority 1.00 × 3, 0.99 × 2 and minority 0.78, 0.15, 0.11, 0.04 × 2.", "The electrons with a U may settle in several states, and this is the lowest that a search found in this cell.", "The band gap is indirect, from the zone-boundary point k = (1, 0, −0.5) to the zone-boundary point k = (0.5, 0.5, −0.5). The least direct gap lies at the zone-boundary point k = (0.5, 0.5, −0.5). Here k is in the reciprocal axes of the conventional cell."]}, "run_times": {"relaxation_and_ground_state": ["r²SCAN+U single point, 6 runs (16 atoms): from 12 s (147 k-points, light settings) to 20 s (60 k-points, spin-polarised) on 4 vCPUs (AMD EPYC), summing to 95 s.", "r²SCAN+U single point, 15 runs (spin-polarised): from 7 s (16 atoms, 147 k-points, light settings) to 34 s (32 atoms, 72 k-points, light settings) on 16 vCPUs, summing to 5.5 min.", "r²SCAN+U search for the lowest filling of the orbitals, 2 runs (16 atoms, 18 k-points, spin-polarised, light settings): 19 to 54 s each on 4 vCPUs (AMD EPYC).", "r²SCAN+U relaxation, 8 runs (spin-polarised): from 22 s (16 atoms, 200 k-points, 2 steps) to 1.7 min (32 atoms, 60 k-points, 10 steps) on 16 vCPUs (AMD EPYC), summing to 7.0 min.", "r²SCAN+U single point (16 atoms, 147 k-points, spin-polarised, light settings): 32 s on 16 vCPUs (AMD EPYC).", "r²SCAN+U single point with band energies, 4 runs (16 atoms, 200 k-points, spin-polarised): from 12 s (bands at 8 k-points) to 33 s (bands at 307 k-points) on 16 vCPUs (AMD EPYC), summing to 82 s.", "Together these used 4.0 vCPU-hours."]}}